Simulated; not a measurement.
{"series": "Nb on Si's site in different crystals, at a charge of +1, as a scatterer of heat", "what_changes": "the host, in order of its own conductivity", "about": "These values are gathered from the members' own records, and the series may have further members that aren't given here. A pair of members is compared in the methods that have both. The methods disagree on it if two put it in opposite orders, each by more than any stated margin, and it's otherwise too close to tell if one is within that margin. Signs are counted likewise. A percentage is null where the mean size is within the margin. Agreement between methods doesn't show that they're right.", "quantities": [{"quantity": "the thermal resistivity that 1e20 defects per cm³ add at 300 K, in m K/kW", "methods_and_checks": ["Each value is from VASP's force constants in that method, our T-matrix for one defect, and phono3py's Boltzmann equation, with our own sum over the three lowest branches. HSE06 and PBEsol take part of their force constants from r²SCAN, so the three aren't independent. Scattering by free carriers is left out, and for dopants that give them the measured added resistivity is typically four times r²SCAN's. For other impurities r²SCAN's is typically off by a factor of 1.6, either way. Both missed our pass mark of 1.5. Defects nearly always lower the conductivity, so the tally of signs says little here."], "members": [{"member": "Si", "note": "In r²SCAN the guest has moved 0.9 Å off the site of the Si that it replaces, so it isn't a plain substitution.", "r²SCAN": 10.3, "HSE06": 9.92, "PBEsol": 11.3}, {"member": "β-Si3N4", "note": "Our conductivity of pure β-Si3N4 is 1.5 to 2 times the measured one.", "r²SCAN": 7.62, "HSE06": 7.6, "PBEsol": 8.81}, {"member": "4H-SiC", "note": "It's at 2a (0, 0, 0).", "r²SCAN": 3.85, "HSE06": 3.8, "PBEsol": 4.21}, {"member": "3C-SiC", "r²SCAN": 3.22, "HSE06": 3.19, "PBEsol": 3.55}], "agreement": {"all methods": {"on_each_member's_sign": {"agree": 4, "disagree": 0}, "on_each_pair's_order": {"agree": 6, "disagree": 0}}, "HSE06 against r²SCAN": {"on_each_member's_sign": {"agree": 4, "disagree": 0}, "on_each_pair's_order": {"agree": 6, "disagree": 0}, "mean_difference": -0.12, "mean_absolute_difference_as_percent_of_the_mean_size": 1.9, "mean_absolute_difference_in_changes_between_members_as_percent_of_their_mean_size": 4.4}, "PBEsol against r²SCAN": {"on_each_member's_sign": {"agree": 4, "disagree": 0}, "on_each_pair's_order": {"agree": 6, "disagree": 0}, "mean_difference": 0.72, "mean_absolute_difference_as_percent_of_the_mean_size": 11.5, "mean_absolute_difference_in_changes_between_members_as_percent_of_their_mean_size": 12.9}}}, {"quantity": "the fall in the conductivity, as a mean over directions, at 300 K with 1e20 defects per cm³, in per cent", "methods_and_checks": ["Each value is from VASP's force constants in that method, our T-matrix for one defect, and phono3py's Boltzmann equation, with our own sum over the three lowest branches. HSE06 and PBEsol take part of their force constants from r²SCAN, so the three aren't independent. Scattering by free carriers is left out, and for dopants that give them the measured added resistivity is typically four times r²SCAN's. For other impurities r²SCAN's is typically off by a factor of 1.6, either way. Both missed our pass mark of 1.5. Defects nearly always lower the conductivity, so the tally of signs says little here."], "members": [{"member": "Si", "note": "In r²SCAN the guest has moved 0.9 Å off the site of the Si that it replaces, so it isn't a plain substitution.", "r²SCAN": 62.2, "HSE06": 62.4, "PBEsol": 59.0}, {"member": "β-Si3N4", "note": "Our conductivity of pure β-Si3N4 is 1.5 to 2 times the measured one.", "r²SCAN": 61.3, "HSE06": 61.2, "PBEsol": 59.2}, {"member": "4H-SiC", "note": "It's at 2a (0, 0, 0).", "r²SCAN": 61.3, "HSE06": 63.3, "PBEsol": 63.6}, {"member": "3C-SiC", "r²SCAN": 60.6, "HSE06": 62.3, "PBEsol": 62.2}], "agreement": {"margin": 1.0, "all methods": {"on_each_member's_sign": {"agree": 4, "disagree": 0}, "on_each_pair's_order": {"agree": 0, "disagree": 1, "too_close_to_tell": 5}}, "HSE06 against r²SCAN": {"on_each_member's_sign": {"agree": 4, "disagree": 0}, "on_each_pair's_order": {"agree": 0, "disagree": 0, "too_close_to_tell": 6}, "mean_difference": 0.95, "mean_absolute_difference_as_percent_of_the_mean_size": 1.6, "mean_absolute_difference_in_changes_between_members_as_percent_of_their_mean_size": null}, "PBEsol against r²SCAN": {"on_each_member's_sign": {"agree": 4, "disagree": 0}, "on_each_pair's_order": {"agree": 0, "disagree": 1, "too_close_to_tell": 5}, "mean_difference": -0.35, "mean_absolute_difference_as_percent_of_the_mean_size": 3.7, "mean_absolute_difference_in_changes_between_members_as_percent_of_their_mean_size": null}}}, {"quantity": "the guest's mean stiffness against being moved alone, as a change in per cent from that of the atom that it replaces", "methods_and_checks": ["Each value is from VASP's force constants in that method, our T-matrix for one defect, and phono3py's Boltzmann equation, with our own sum over the three lowest branches. HSE06 and PBEsol take part of their force constants from r²SCAN, so the three aren't independent. Scattering by free carriers is left out, and for dopants that give them the measured added resistivity is typically four times r²SCAN's. For other impurities r²SCAN's is typically off by a factor of 1.6, either way. Both missed our pass mark of 1.5."], "members": [{"member": "Si", "note": "In r²SCAN the guest has moved 0.9 Å off the site of the Si that it replaces, so it isn't a plain substitution.", "r²SCAN": 0.0, "HSE06": -1.0, "PBEsol": 2.0}, {"member": "β-Si3N4", "note": "Our conductivity of pure β-Si3N4 is 1.5 to 2 times the measured one.", "r²SCAN": 11.0, "HSE06": 13.0, "PBEsol": 12.0}, {"member": "4H-SiC", "note": "It's at 2a (0, 0, 0).", "r²SCAN": 12.0, "HSE06": 12.0, "PBEsol": 13.0}, {"member": "3C-SiC", "r²SCAN": 14.0, "HSE06": 14.0, "PBEsol": 15.0}], "agreement": {"margin": 2.0, "all methods": {"on_each_member's_sign": {"agree": 3, "disagree": 0, "too_close_to_tell": 1}, "on_each_pair's_order": {"agree": 3, "disagree": 0, "too_close_to_tell": 3}}, "HSE06 against r²SCAN": {"on_each_member's_sign": {"agree": 3, "disagree": 0, "too_close_to_tell": 1}, "on_each_pair's_order": {"agree": 3, "disagree": 0, "too_close_to_tell": 3}, "mean_difference": 0.25, "mean_absolute_difference_as_percent_of_the_mean_size": 8.1, "mean_absolute_difference_in_changes_between_members_as_percent_of_their_mean_size": 20.9}, "PBEsol against r²SCAN": {"on_each_member's_sign": {"agree": 3, "disagree": 0, "too_close_to_tell": 1}, "on_each_pair's_order": {"agree": 4, "disagree": 0, "too_close_to_tell": 2}, "mean_difference": 1.25, "mean_absolute_difference_as_percent_of_the_mean_size": 13.5, "mean_absolute_difference_in_changes_between_members_as_percent_of_their_mean_size": 7.0}}}]}